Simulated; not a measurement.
{"formula": "FrCuVF6", "space_group": "Imma", "property": "refractive index and optical absorption", "method": {"name": "r²SCAN+U by independent particles, moved to HSE06's gap, without excitons, local fields, phonons or spin–orbit coupling", "program": "dft", "known_error": "We have no test on magnets, and in our tests on 54 other crystals with direct gaps over 1.2 eV, it missed the refractive index measured below the gap by 3% on average."}, "notes": ["HSE06 can hold up moments and open a false gap in a compound that is really a metal, as many with one d electron or a mixed valence are.", "The onsets share the error of HSE06's gap. In our tests on 44 magnetic insulators of 3d metals, HSE06 missed the measured gap, mostly an edge of absorption, by 0.7 eV on average, and was usually too wide.", "Coordinates of k are in the reciprocal axes of the conventional cell.", "The remaining notes are on the crystal's structure and ground state.", "Nearly all the compounds of Fr from which the hull is built are copies of like elements' compounds, so a missing competing phase is likelier than usual.", "A non-collinear magnetic order, of which none was calculated, may be lower.", "r²SCAN+U can choose the wrong magnetic order, or give one to a crystal that really has none."], "caution": "Some of these results are doubtful; see the notes after them.", "structure": {"cell": {"a": 7.112, "b": 7.568, "c": 10.572}, "sites": [["Fr", "4e", 0, 0.25, 0.6217], ["Cu", "4c", 0.25, 0.25, 0.25], ["V", "4a", 0, 0, 0], ["F", "4e", 0, 0.25, 0.3106], ["F", "4e", 0, 0.25, 0.9384], ["F", "16j", 0.192, 0.0496, 0.1212]], "relaxed_in": "r²SCAN+U (U = 1 eV on V)", "starting_structure": "a guess, made by putting other elements into another crystal's structure, with its cell estimated from like compounds, by learned potentials and a fit to DFT's volumes"}, "values": {"refractive_index_at_long_wavelengths": 1.6, "electronic_permittivity": 2.56, "refractive_index_at_589_nm": 1.66, "refractive_index_at_589_nm_by_polarisation": {"along a": 1.69, "along b": 1.59, "along c": 1.69}, "birefringence_at_long_wavelengths": 0.103, "birefringence_at_589_nm": 0.163, "abbe_number": 6.2, "onset_of_direct_absorption_at_1_per_μm_eV": 2.8, "onset_above_band_gap_eV": 0.02, "onset_of_direct_absorption_at_10_per_μm_eV": 2.82, "direct_absorption_at_589_nm_per_μm": 0, "efficiency_of_an_ideal_solar_cell_0.5_μm_thick_by_direct_absorption_percent": 6.1}, "ground_state": {"method": "r²SCAN+U", "program": "dft", "energy_above_hull_meV_per_atom": 0, "magnetic_order": "ferrimagnetic", "kind_of_order_is_decided_in_this_method": false}, "notes_on_the_results": {"notes": ["Every transition is moved up by 2.25 eV, which makes the least direct gap 2.80 eV, as in HSE06. The band gap in HSE06 is 2.78 eV, and without phonons nothing is absorbed between the two.", "The transition across r²SCAN+U's least direct gap, at the zone-boundary point k = (0.5, 0, 0.5), is weak: its Kane energy 2|p|²/m is 0.05 eV, as a mean over polarisations (0.09 along a, 0.00 along b and 0.05 along c). No transition at that point up to 3.0 eV higher has a mean Kane energy of 1 eV. But absorption is strong just above that gap, so the transition across the least direct gap doesn't describe the edge.", "The polarisations' onsets lie close together: their spread, from where one reaches 1 per μm to where all do, is 0.06 eV.", "Up to 10 eV, the mean ε₂, smoothed by 0.1 eV, has 6 peaks, of which the lowest in energy and the most prominent are 1.5 at 2.9 eV, 0.61 at 5.4 eV, 0.69 at 6.9 eV and 1.1 at 8.1 eV.", "Sunlight (AM1.5G) offers 3.3 mA/cm² above the band gap of 2.78 eV, of which a film 500 nm thick on a mirror, with no reflection at its front, absorbs 2.7. With only the radiative loss of a perfect absorber with that gap, a film's efficiency would be 6.1%. That is as uncertain as the absorption near the edge.", "The shift exceeds the gap that it corrects, so the strength of the absorption near the edge is uncertain. Where that absorption is strong, the index is uncertain too, even at long wavelengths. In a magnet one shift for all transitions is crude, and those within an ion's own shell, which colour many such crystals, are missing. Its magnetic order, with its orbitals, has less symmetry than the given structure, and so adds to any difference between polarisations. Domains, or warmth, would average that part out.", "The order of its spins splits polarisations that the given structure makes alike, so the spread of the onsets is unsure, and the birefringence may owe something to that order.", "The remaining notes are on the crystal's structure and ground state.", "The magnetic order is undecided, since the lowest states are too close to rank with confidence.", "The gap depends on the order: in r²SCAN+U and on the same k-points, another state, with opposed spins and no net moment, has a gap that is 0.08 eV wider.", "In its magnetic order, a distortion shifts atoms by up to 0.01 Å, which is averaged out in the structure that is given.", "The crystal has moments on Cu, which has no U, and in our tests on such compounds the gap in r²SCAN+U was typically a third of HSE06's."]}, "run_times": {"this_property": ["HSE06 single point with band energies (18 atoms, 3×3×3 k-mesh, bands at 5 k-points, spin-polarised): 88 s on 32 vCPUs (Intel Xeon).", "r²SCAN+U single point with independent-particle optics, 2 runs (18 atoms, 144 k-points, spin-polarised): 2.1 min (1 k-point for the optics, 35 empty bands) and 20 min (69 empty bands, k·p interpolation between the k-points) on 16 vCPUs (Intel Xeon).", "Together these used 6.8 vCPU-hours."]}}